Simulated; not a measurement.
{"formula": "K2PbBe2F8", "space_group": "R-3m", "property": "electronic permittivity and Born charges", "method": {"name": "HSE06 perturbation theory, with the ions held, on the structure from r²SCAN", "program": "dft", "known_error": "In our tests of HSE06 on 19 crystals without moments, the electronic permittivity was typically 2% from the measured one, and at worst 35% too low."}, "notes": ["The indices and the reflectance, at normal incidence, hold well below the gap and above the vibrations, and the polarisability is by Clausius and Mossotti's relation. A single permittivity is a mean over directions, and the single index and the reflectance follow from the mean electronic permittivity. The principal indices are listed lowest first, and the birefringence is their spread.", "Tensors have x along a and y in the plane of a and b, and a Born tensor is that of the atom at its site's listed position, with a row for each direction of the field. An element's sites are numbered in the structure's order.", "The values leave out spin–orbit coupling.", "The remaining notes are on the crystal's structure and ground state.", "Without spin–orbit coupling, the gap in r²SCAN of a halide of Tl or Pb is typically about 10% too narrow.", "With spin–orbit coupling a gap in r²SCAN is usually too narrow, so it needn't be nearer the real one than the gap without."], "caution": "Some of these results are doubtful; see the notes after them.", "values": {"electronic_permittivity": 2.23, "refractive_index": 1.49, "principal_refractive_indices": [1.494, 1.495, 1.495], "birefringence": 0.002, "reflectance_below_the_gap": 0.039, "electronic_polarisability_Å3_per_formula_unit": 12.0, "electronic_permittivity_tensor": [[2.24, 0, 0], [0, 2.24, 0], [0, 0, 2.23]], "born_charges_e": [{"site": "K", "mean": 1.23, "tensor": [[1.15, 0, 0], [0, 1.15, 0], [0, 0, 1.37]]}, {"site": "Pb", "mean": 2.95, "tensor": [[2.78, 0, 0], [0, 2.78, 0], [0, 0, 3.31]]}, {"site": "Be", "mean": 1.83, "tensor": [[1.99, 0, 0], [0, 1.99, 0], [0, 0, 1.51]]}, {"site": "F1", "mean": -1.1, "tensor": [[-1.08, 0, 0], [0, -1.08, 0], [0, 0, -1.13]]}, {"site": "F2", "mean": -1.14, "tensor": [[-1.31, 0.28, -0.14], [0.28, -0.99, 0.08], [-0.11, 0.06, -1.13]]}]}, "structure": {"cell": {"a": 5.401, "c": 20.465}, "sites": [["K", "6c", 0, 0, 0.2025], ["Pb", "3a", 0, 0, 0], ["Be", "6c", 0, 0, 0.403], ["F", "6c", 0, 0, 0.3279], ["F", "18h", 0.1566, 0.8434, 0.5717]], "relaxed_in": "r²SCAN", "starting_structure": "a measured one from the Crystallography Open Database"}, "ground_state": {"method": "r²SCAN", "program": "dft", "energy_above_hull_meV_per_atom": 0, "magnetic_order": "none"}, "notes_on_the_results": {"notes": ["The structure's stability wasn't tested in HSE06. In r²SCAN a vibration at Γ is imaginary, at 47i cm⁻¹."]}, "run_times": {"this_property": ["HSE06 single point (13 atoms, 16 k-points): 11 s on 16 vCPUs (Intel Xeon).", "HSE06 DFPT permittivity and Born charges with their ground state (13 atoms, 16 k-points, further k-points of its own for the field's response): 29 s on 16 vCPUs (Intel Xeon).", "Together these used 11 vCPU-minutes."]}}